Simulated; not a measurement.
{"formula": "Ca3Pd2Au4", "space_group": "C2/m", "property": "relaxed structure and formation energy", "method": {"name": "r²SCAN", "program": "dft", "known_error": "On alloys and other crystals with few anions or none in our tests, it missed measured formation enthalpies by 0.05 eV per atom and volumes by 1.5% on average. Its competing phases and elements may have used any of our builds. Put on one zero, their energies agreed within 0.13 meV per atom in nine of ten, but about one magnetic run in fifty ended in another state."}, "notes": ["A learned potential took the relaxation's first steps, and DFT finished it. No distortion of lower symmetry was looked for, except any that an order of spins or orbitals brings, so the crystal may be unstable against one.", "The values with spin–orbit coupling rest on a further run, with no atom moved. All the others leave it out.", "The hull is built from a list of measured and predicted phases of these elements, in the same method. Most of those were relaxed by a learned potential and then loosely by DFT, which in a few left the potential's cell as it was.", "In our tests the cohesive energies of 22 transition metals missed by 0.4 eV per atom on average, and a compound carries its elements' errors in proportion.", "The states at the Fermi level are averaged over about 0.1 eV.", "A label such as Ca1 counts that element's sites, in the structure's order.", "The formation energy is relative to fcc Ca, fcc Pd (ferromagnetic in r²SCAN, unlike the real metal; the moments lower that metal by about 10 meV per Pd atom) and fcc Au.", "Our list of phases has no other structure of this formula, so none was compared."], "values": {"formation_energy_eV_per_atom": -0.68, "energy_above_hull_meV_per_atom": 76, "cohesive_energy_eV_per_atom": 3.81, "band_gap_eV": 0.0, "states_at_fermi_level_per_eV_per_atom": 0.39, "unenhanced_sommerfeld_coefficient_mJ_per_K2_per_mol_of_atoms": 0.92, "density_g_per_cm3": 9.36, "volume_Å3_per_atom": 22.09, "magnetic_order": "none", "formation_energy_with_spin_orbit_eV_per_atom": -0.685, "band_gap_with_spin_orbit_eV": 0.0, "states_at_fermi_level_with_spin_orbit_per_eV_per_atom": 0.4, "dimensions_of_bonding": 3, "is_polar": false, "nearest_neighbours_Å": {"Au–Au": 2.7, "Pd–Au": 2.72, "Ca–Au": 2.98}, "neighbours": {"Ca1": "8 Au (2 at 3.11, 4 at 3.13 and 2 at 3.50 Å) and 2 Pd at 3.24 Å", "Ca2": "6 Au at 2.98 to 3.22 Å, 4 Pd (2 at 3.21, 1 at 3.23 and 1 at 3.34 Å) and 1 Ca at 3.43 Å", "Pd": "5 Au (2 at 2.72, 2 at 2.74 and 1 at 2.82 Å) and 5 Ca at 3.21 to 3.34 Å", "Au1": "2 Au at 2.70 and 2.89 Å, 2 Pd at 2.72 Å and 6 Ca at 2.98 to 3.50 Å", "Au2": "3 Pd (2 at 2.74 and 1 at 2.82 Å), 3 Au (2 at 2.83 and 1 at 2.89 Å) and 4 Ca (1 at 2.99, 1 at 3.11 and 2 at 3.13 Å)"}, "lowest_mixture_of_other_formulas": [{"formula": "CaAu2", "space_group": "Imma", "share_of_atoms": 0.556, "formation_energy_eV_per_atom": -0.763, "structure_is_from": "the Materials Project"}, {"formula": "Ca2Pd3Au", "space_group": "R-3m", "share_of_atoms": 0.444, "formation_energy_eV_per_atom": -0.747, "structure_is_from": "Alexandria"}], "energy_above_that_mixture_meV_per_atom": 76}, "structure": {"cell": {"a": 10.139, "b": 4.584, "c": 8.715, "beta": 100.98}, "sites": [["Ca", "2a", 0, 0, 0], ["Ca", "4i", 0.3849, 0, 0.6206], ["Pd", "4i", 0.2839, 0, 0.2455], ["Au", "4i", 0.0931, 0, 0.6335], ["Au", "4i", 0.2874, 0, 0.9232]], "relaxed_in": "r²SCAN", "before_relaxation": {"source": "a calculated one from the Alexandria database", "space_group": "C2/m", "cell": {"a": 10.125, "b": 4.676, "c": 8.769, "beta": 102.09}, "sites": [["Ca", "2a", 0, 0, 0], ["Ca", "4i", 0.3887, 0, 0.6228], ["Pd", "4i", 0.2778, 0, 0.2471], ["Au", "4i", 0.0959, 0, 0.6328], ["Au", "4i", 0.2908, 0, 0.9262]]}}, "notes_on_the_results": {"notes": ["No lower state came from starting with parallel or opposed spins."]}, "run_times": {"relaxation_and_ground_state": ["The learned potential PET-MAD, first guess at the structure, which DFT may not use (9 atoms): 13 s on 4 vCPUs (AMD EPYC).", "r²SCAN single point, 3 runs (9 atoms): from 12 s (50 k-points, spin-polarised) to 15 s (192 k-points, light settings) on 4 vCPUs (AMD EPYC), summing to 42 s.", "r²SCAN single point, 9 runs: from 8 s (9 atoms, 180 k-points, spin-polarised, light settings) to 48 s (18 atoms, 90 k-points, spin-polarised, light settings) on 16 vCPUs, summing to 2.5 min.", "r²SCAN relaxation, 2 runs (9 atoms): 14 s (200 k-points, 6 steps) and 22 s (480 k-points, 5 steps) on 16 vCPUs (AMD EPYC).", "r²SCAN single point with band energies (9 atoms, 240 k-points, bands at 314 k-points): 19 s on 16 vCPUs (AMD EPYC).", "r²SCAN single point with density of states (9 atoms, 98 k-points, 784-point k-mesh for the density of states): 11 s on 16 vCPUs (Intel Xeon).", "r²SCAN+SOC single point with density of states (9 atoms, 98 k-points, 784-point k-mesh for the density of states): 40 s on 16 vCPUs (AMD EPYC).", "Together these used 72 vCPU-minutes."]}}